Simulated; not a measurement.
{"material": "Au₃In on diamond(001)", "family": "contacts to diamond", "design": {"semiconductor": "diamond", "face": "(001)", "contact": "Au3In", "termination": null}, "name": "Au₃In on diamond(001)", "semiconductor": "diamond", "semiconductor_face": "(001)", "contact": "Au3In", "contact_structure": "relaxed from COD 1510500", "contact_space_group": "Pmmn", "spin": "none, so any magnetic order is left out", "terminating_element": null, "segregated_element": null, "method": "Periodic cells of alternating semiconductor and contact, each with two interfaces and its own orientation of the contact, which takes the strain. The learned potential PET-MAD chose each cell's endings and arrangement. Our DFT code then relaxed all but the semiconductor's middle in r²SCAN (PAW, 480 eV). That build's own runs of the bulk crystals set its energies and levels against tables of the crystals' lattices, energies of formation and HSE06 band edges. Those tables and the comparison with measurements were made beforehand, with older builds of our DFT code. The potential searched cell 4 twice, on slabs with 6 and with 12 Å of the contact, and the first structure was kept unless the second was over 0.02 J/m² lower by that potential. A barrier joins r²SCAN's Fermi level to the bulk's HSE06 band edges through the electrostatic potential in that middle, with spin–orbit coupling in the valence edge. It and the interface energy are means of the cell's two interfaces. The interface energy is against the bulk semiconductor and the strained contact, whose strain energy is the learned potential's, at the chemical potentials given, which are in the middle of any range that is left free, and against the pure element for any added atoms. That with no reservoir has each cell at the potentials that favour it least, of those that the two crystals allow. A relaxation has settled once its forces are under 0.12 eV/Å and the next step promises under 0.03 eV, or once they are under 0.35 eV/Å and two steps have gained under 0.03 eV.", "check_against_measurements": {"summary": "This method failed its comparison with measurements on such contacts. Against published hole barriers of 38 contacts on bare or terminated diamond, it was 0.62 eV off (root mean square), and 0.31 eV too high on average. The difference between two contacts or terminations was 0.66 eV off, which ties with the 0.67 eV of predicting none. Compounds and interface energies are unchecked. That comparison came before terminated faces were made to keep their order, and a rerun of most of those cases was no better. The calculated gap is 5.30 eV, against a measured 5.47 (as quoted by Baumann and Nemanich, Journal of Applied Physics 83, 2072, 1998). So these values are this method's, and aren't known to be a real contact's.", "properties": {}}, "notes": ["every interface is clean and at 0 K; the search lets the outer 3 to 4 Å of each crystal mix, which for a reactive metal can take up most or all of the contact, as that may be only 11 Å thick", "the search is short and can miss the lowest arrangement, and the barriers have no image lowering or band bending", "the k-mesh is shifted to leave out the zone's centre, so states at a band's very edge aren't sampled; a negative barrier means that the Fermi level lies in the band, and its size is rough", "VASP supplied the band edges' small steps from the k-mesh to the true extrema, and the spin–orbit shift"], "electron_barrier_eV": 4.37, "hole_barrier_eV": 0.93, "hse06_band_gap_eV": 5.3, "interface_energy_J_per_m2": 4.4, "interface_energy_with_no_reservoir_J_per_m2": 4.48, "values_are": "means over the cells", "cells_without_a_result": 0, "barrier_standard_error_eV": 0.1, "barrier_standard_error_is": "from these cells' scatter", "chemical_potentials_against_the_elements_eV": {"C": 0.0, "Au": -0.1, "In": -0.29}, "cells": [{"contact_face": "(110)", "contact_strains_percent": [-1.4, -2.4], "area_angstrom2": 38.0, "formula": "C120Au17In8", "electron_barrier_eV": 4.56, "hole_barrier_eV": 0.73, "interface_energy_J_per_m2": 4.29, "k_mesh": [6, 4, 1], "largest_force_eV_per_angstrom": 0.203, "relaxation_settled": true, "thickest_mixed_layer_angstrom": 0.0, "contact_atoms": 25, "contact_atoms_over_3.6_angstrom_from_the_semiconductors": 17, "structure_from_the_learned_potential": {"lattice_angstrom": [[5.035, 0.0, 0.0], [0.0, 7.553, 0.0], [0.575, -3.292, 31.649]], "species": ["Au", "Au", "Au", "Au", "Au", "Au", "In", "In", "C", "C", "C", "C", "C", "C", "C", "C", "C", "C", "C", "C", "C", "C", "C", "C", "C", "C", "C", "C", "C", "C", "C", "C", "C", "C", "C", "C", "C", "C", "C", "C", "C", "C", "C", "C", "C", "C", "C", "C", "C", "C", "C", "C", "C", "C", "C", "C", "C", "C", "C", "C", "C", "C", "C", "C", "C", "C", "C", "C", "C", "C", "C", "C", "C", "C", "C", "C", "C", "C", "C", "C", "C", "C", "C", "C", "C", "C", "C", "C", "C", "C", "C", "C", "C", "C", "C", "C", "C", "C", "C", "C", "C", "C", "C", "C", "C", "C", "C", "C", "C", "C", "C", "C", "C", "C", "C", "C", "C", "C", "C", "C", "C", "C", "C", "C", "C", "C", "C", "C", "In", "In", "Au", "Au", "Au", "Au", "Au", "In", "In", "Au", "Au", "Au", "Au", "Au", "Au", "In", "In"], "cartesian_positions_angstrom": [[0.571, 6.488, -13.679], [1.978, 2.777, -13.267], [3.177, 5.429, -12.724], [4.435, 1.46, -12.893], [1.106, 6.159, -10.968], [1.286, 1.518, -10.888], [3.588, 7.496, -10.715], [2.685, 3.84, -10.516], [4.242, 3.769, -8.844], [0.812, 3.769, -8.823], [0.769, 1.255, -8.806], [0.762, 6.286, -8.818], [4.239, 1.234, -8.79], [4.231, 6.302, -8.781], [3.86, 2.505, -8.043], [1.178, 7.546, -8.033], [3.864, 5.03, -8.036], [1.149, 5.027, -8.036], [1.151, 2.516, -8.023], [3.89, -0.005, -7.978], [2.509, 2.514, -7.212], [2.508, 5.036, -7.22], [2.531, 7.553, -7.205], [5.027, 2.512, -7.017], [5.031, 5.035, -7.017], [0.016, 7.553, -6.999], [2.521, 1.265, -6.291], [2.522, 6.285, -6.289], [2.517, 3.78, -6.29], [5.027, 3.771, -6.173], [5.039, 1.26, -6.169], [0.002, 6.289, -6.166], [1.271, 3.781, -5.342], [1.278, 1.266, -5.338], [1.279, 6.286, -5.337], [3.758, 3.776, -5.326], [3.763, 6.295, -5.331], [3.76, 1.26, -5.331], [1.275, 2.522, -4.449], [3.762, 7.555, -4.449], [1.276, 5.032, -4.447], [3.759, 5.038, -4.446], [3.759, 2.515, -4.442], [1.275, 7.554, -4.452], [2.518, 0.0, -3.561], [2.518, 2.518, -3.561], [2.518, 5.036, -3.561], [0.0, 0.0, -3.561], [0.0, 2.518, -3.561], [0.0, 5.036, -3.561], [2.518, 1.259, -2.67], [2.518, 3.777, -2.67], [2.518, 6.294, -2.67], [0.0, 1.259, -2.67], [0.0, 3.777, -2.67], [5.036, 6.294, -2.67], [3.777, 6.294, -1.78], [3.777, 1.259, -1.78], [3.777, 3.777, -1.78], [1.259, 6.294, -1.78], [1.259, 1.259, -1.78], [1.259, 3.777, -1.78], [3.777, 7.553, -0.89], [3.777, 2.518, -0.89], [3.777, 5.036, -0.89], [1.259, 7.553, -0.89], [1.259, 2.518, -0.89], [1.259, 5.036, -0.89], [0.0, 5.036, 0.0], [0.0, 0.0, 0.0], [0.0, 2.518, 0.0], [2.518, 5.036, 0.0], [2.518, 0.0, 0.0], [2.518, 2.518, 0.0], [0.0, 6.294, 0.89], [0.0, 1.259, 0.89], [0.0, 3.777, 0.89], [2.518, 6.294, 0.89], [2.518, 1.259, 0.89], [2.518, 3.777, 0.89], [1.259, 3.777, 1.78], [1.259, 6.294, 1.78], [1.259, 1.259, 1.78], [3.777, 3.777, 1.78], [3.777, 6.294, 1.78], [3.777, 1.259, 1.78], [1.259, 5.036, 2.67], [1.259, 7.553, 2.67], [1.259, 2.518, 2.67], [3.777, 5.036, 2.67], [3.777, 7.553, 2.67], [3.777, 2.518, 2.67], [2.518, 2.518, 3.561], [2.518, 5.036, 3.561], [2.518, 0.0, 3.561], [5.036, 2.518, 3.561], [5.036, 5.036, 3.561], [5.036, 0.0, 3.561], [2.53, 1.256, 4.445], [5.03, 3.776, 4.459], [5.027, 1.258, 4.452], [2.525, 3.78, 4.454], [5.02, 6.295, 4.46], [2.523, 6.293, 4.451], [1.267, 1.262, 5.282], [1.255, 6.297, 5.298], [1.264, 3.782, 5.3], [3.773, 1.264, 5.389], [3.771, 3.784, 5.4], [3.764, 6.291, 5.406], [1.276, 2.518, 6.133], [1.242, 7.566, 6.134], [1.256, 5.04, 6.139], [3.768, 5.03, 6.338], [3.758, 0.008, 6.331], [3.778, 2.519, 6.328], [0.11, 2.522, 7.098], [2.407, 5.045, 7.15], [0.081, 0.013, 7.15], [0.088, 5.035, 7.151], [2.388, 7.555, 7.145], [2.432, 2.522, 7.182], [0.464, 3.765, 7.912], [0.444, 1.278, 7.912], [2.027, 3.789, 7.951], [2.049, 6.299, 7.942], [2.008, 1.253, 7.95], [0.434, 6.303, 7.955], [3.815, 6.279, 9.557], [4.783, 2.534, 9.796], [2.367, 4.004, 10.146], [2.443, 1.11, 10.146], [0.281, 7.414, 11.561], [2.705, 6.012, 12.142], [0.984, 2.556, 12.282], [0.154, 5.032, 13.058], [3.447, 1.336, 13.081], [2.728, 3.886, 14.148], [1.114, 0.143, 14.273], [3.631, 6.56, 15.062], [0.202, 2.748, 15.14], [2.781, 1.538, 16.161], [1.079, 5.462, 16.035], [0.225, 0.523, 17.19], [3.503, 4.312, 16.95]]}, "structure_relaxed_in_r2scan": {"lattice_angstrom": [[5.035, 0.0, 0.0], [0.0, 7.553, 0.0], [0.783, -3.48, 31.469]], "species": ["Au", "Au", "Au", "Au", "Au", "Au", "In", "In", "C", "C", "C", "C", "C", "C", "C", "C", "C", "C", "C", "C", "C", "C", "C", "C", "C", "C", "C", "C", "C", "C", "C", "C", "C", "C", "C", "C", "C", "C", "C", "C", "C", "C", "C", "C", "C", "C", "C", "C", "C", "C", "C", "C", "C", "C", "C", "C", "C", "C", "C", "C", "C", "C", "C", "C", "C", "C", "C", "C", "C", "C", "C", "C", "C", "C", "C", "C", "C", "C", "C", "C", "C", "C", "C", "C", "C", "C", "C", "C", "C", "C", "C", "C", "C", "C", "C", "C", "C", "C", "C", "C", "C", "C", "C", "C", "C", "C", "C", "C", "C", "C", "C", "C", "C", "C", "C", "C", "C", "C", "C", "C", "C", "C", "C", "C", "C", "C", "C", "C", "In", "In", "Au", "Au", "Au", "Au", "Au", "In", "In", "Au", "Au", "Au", "Au", "Au", "Au", "In", "In"], "cartesian_positions_angstrom": [[0.428, 6.587, -13.589], [1.952, 2.849, -13.236], [3.078, 5.545, -12.635], [4.416, 1.578, -12.963], [1.009, 6.211, -10.934], [1.24, 1.514, -10.915], [3.546, 7.63, -10.723], [2.554, 3.856, -10.454], [4.215, 3.778, -8.876], [0.823, 3.778, -8.853], [0.785, 1.266, -8.823], [0.769, 6.292, -8.79], [4.234, 1.244, -8.804], [4.266, 6.308, -8.767], [3.856, 2.518, -8.051], [1.182, 7.561, -8.04], [3.859, 5.033, -8.047], [1.16, 5.028, -8.028], [1.161, 2.522, -8.03], [3.876, 0.006, -7.991], [2.513, 2.52, -7.224], [2.513, 5.041, -7.226], [2.522, 7.55, -7.215], [5.029, 2.522, -7.034], [5.03, 5.03, -7.025], [0.014, 7.56, -7.009], [2.516, 1.26, -6.293], [2.518, 6.293, -6.286], [2.516, 3.782, -6.297], [5.028, 3.776, -6.178], [5.039, 1.266, -6.175], [0.004, 6.293, -6.175], [1.273, 3.775, -5.345], [1.275, 1.264, -5.339], [1.273, 6.291, -5.336], [3.758, 3.775, -5.341], [3.765, 6.294, -5.338], [3.762, 1.26, -5.343], [1.274, 2.519, -4.45], [3.762, 7.555, -4.452], [1.274, 5.032, -4.452], [3.761, 5.034, -4.451], [3.761, 2.516, -4.451], [1.274, 7.555, -4.451], [2.518, 0.0, -3.561], [2.518, 2.518, -3.561], [2.518, 5.036, -3.561], [0.0, 0.0, -3.561], [0.0, 2.518, -3.561], [0.0, 5.036, -3.561], [2.518, 1.259, -2.67], [2.518, 3.777, -2.67], [2.518, 6.294, -2.67], [0.0, 1.259, -2.67], [0.0, 3.777, -2.67], [5.036, 6.294, -2.67], [3.777, 6.294, -1.78], [3.777, 1.259, -1.78], [3.777, 3.777, -1.78], [1.259, 6.294, -1.78], [1.259, 1.259, -1.78], [1.259, 3.777, -1.78], [3.777, 7.553, -0.89], [3.777, 2.518, -0.89], [3.777, 5.036, -0.89], [1.259, 7.553, -0.89], [1.259, 2.518, -0.89], [1.259, 5.036, -0.89], [0.0, 5.036, 0.0], [0.0, 0.0, 0.0], [0.0, 2.518, 0.0], [2.518, 5.036, 0.0], [2.518, 0.0, 0.0], [2.518, 2.518, 0.0], [0.0, 6.294, 0.89], [0.0, 1.259, 0.89], [0.0, 3.777, 0.89], [2.518, 6.294, 0.89], [2.518, 1.259, 0.89], [2.518, 3.777, 0.89], [1.259, 3.777, 1.78], [1.259, 6.294, 1.78], [1.259, 1.259, 1.78], [3.777, 3.777, 1.78], [3.777, 6.294, 1.78], [3.777, 1.259, 1.78], [1.259, 5.036, 2.67], [1.259, 7.553, 2.67], [1.259, 2.518, 2.67], [3.777, 5.036, 2.67], [3.777, 7.553, 2.67], [3.777, 2.518, 2.67], [2.518, 2.518, 3.561], [2.518, 5.036, 3.561], [2.518, 0.0, 3.561], [5.036, 2.518, 3.561], [5.036, 5.036, 3.561], [5.036, 0.0, 3.561], [2.531, 1.256, 4.448], [5.027, 3.776, 4.45], [5.025, 1.26, 4.451], [2.529, 3.778, 4.448], [5.025, 6.295, 4.453], [2.524, 6.295, 4.453], [1.265, 1.257, 5.285], [1.254, 6.294, 5.298], [1.265, 3.775, 5.287], [3.775, 1.259, 5.398], [3.775, 3.774, 5.396], [3.772, 6.298, 5.399], [1.275, 2.515, 6.128], [1.252, 7.558, 6.142], [1.252, 5.03, 6.136], [3.771, 5.033, 6.325], [3.77, 0.003, 6.334], [3.784, 2.518, 6.329], [0.107, 2.518, 7.096], [2.419, 5.042, 7.135], [0.079, -0.0, 7.155], [0.082, 5.035, 7.145], [2.414, 7.548, 7.142], [2.445, 2.517, 7.172], [0.462, 3.768, 7.909], [0.444, 1.273, 7.914], [2.032, 3.79, 7.922], [2.074, 6.291, 7.947], [2.027, 1.25, 7.942], [0.434, 6.288, 7.968], [3.782, 6.223, 9.479], [4.775, 2.519, 9.768], [2.37, 3.935, 10.12], [2.456, 1.063, 10.116], [0.06, 7.583, 11.484], [2.546, 6.336, 12.017], [1.028, 2.613, 12.249], [0.144, 5.163, 12.904], [3.5, 1.504, 13.211], [2.789, 4.115, 13.853], [1.098, 0.312, 14.192], [3.618, 6.65, 14.987], [0.297, 2.878, 15.11], [2.879, 1.575, 16.127], [1.092, 5.491, 15.765], [0.352, 0.486, 17.08], [3.488, 4.341, 16.783]]}}, {"contact_face": "(010)", "contact_strains_percent": [6.5, -2.4], "area_angstrom2": 25.4, "formula": "C92Au15In6", "electron_barrier_eV": 4.52, "hole_barrier_eV": 0.78, "interface_energy_J_per_m2": 4.25, "k_mesh": [6, 6, 1], "largest_force_eV_per_angstrom": 0.298, "relaxation_settled": true, "thickest_mixed_layer_angstrom": 0.0, "contact_atoms": 21, "contact_atoms_over_3.6_angstrom_from_the_semiconductors": 17, "structure_from_the_learned_potential": {"lattice_angstrom": [[5.035, 0.0, 0.0], [0.0, 5.035, 0.0], [0.045, -0.059, 37.82]], "species": ["Au", "In", "Au", "Au", "Au", "In", "C", "C", "C", "C", "C", "C", "C", "C", "C", "C", "C", "C", "C", "C", "C", "C", "C", "C", "C", "C", "C", "C", "C", "C", "C", "C", "C", "C", "C", "C", "C", "C", "C", "C", "C", "C", "C", "C", "C", "C", "C", "C", "C", "C", "C", "C", "C", "C", "C", "C", "C", "C", "C", "C", "C", "C", "C", "C", "C", "C", "C", "C", "C", "C", "C", "C", "C", "C", "C", "C", "C", "C", "C", "C", "C", "C", "C", "C", "C", "C", "C", "C", "C", "C", "C", "C", "C", "C", "C", "C", "C", "C", "In", "Au", "Au", "Au", "In", "Au", "Au", "In", "Au", "Au", "Au", "In", "Au", "Au", "Au"], "cartesian_positions_angstrom": [[2.507, 0.783, -14.684], [-0.009, 2.37, -14.562], [2.514, 3.279, -13.401], [-0.0, 4.973, -12.989], [0.007, 2.451, -11.728], [2.524, 0.06, -11.385], [2.523, 3.331, -9.732], [2.523, 1.694, -9.731], [5.04, 1.761, -9.65], [0.006, 3.25, -9.646], [1.279, 3.672, -8.921], [1.273, 1.35, -8.92], [3.766, 3.671, -8.925], [3.771, 1.349, -8.922], [1.254, -0.007, -8.117], [3.779, -0.01, -8.12], [1.27, 2.508, -7.9], [3.775, 2.508, -7.906], [2.515, 5.031, -7.184], [-0.002, -0.01, -7.181], [0.003, 2.51, -7.061], [2.525, 2.515, -7.059], [2.516, 1.24, -6.226], [2.513, 3.787, -6.227], [-0.002, 3.784, -6.226], [5.039, 1.234, -6.229], [1.259, 1.241, -5.335], [3.779, 1.241, -5.339], [1.257, 3.789, -5.336], [3.773, 3.79, -5.337], [1.263, 2.515, -4.455], [3.776, 2.515, -4.457], [3.778, -0.002, -4.445], [1.254, -0.003, -4.444], [2.518, 2.518, -3.561], [2.518, 0.0, -3.561], [0.0, 2.518, -3.561], [0.0, 0.0, -3.561], [2.518, 3.777, -2.67], [2.518, 1.259, -2.67], [0.0, 3.777, -2.67], [0.0, 1.259, -2.67], [3.777, 1.259, -1.78], [3.777, 3.777, -1.78], [1.259, 1.259, -1.78], [1.259, 3.777, -1.78], [3.777, 2.518, -0.89], [3.777, 5.036, -0.89], [1.259, 2.518, -0.89], [1.259, 5.036, -0.89], [0.0, 0.0, 0.0], [0.0, 2.518, 0.0], [2.518, 0.0, 0.0], [2.518, 2.518, 0.0], [0.0, 1.259, 0.89], [0.0, 3.777, 0.89], [2.518, 1.259, 0.89], [2.518, 3.777, 0.89], [1.259, 3.777, 1.78], [1.259, 1.259, 1.78], [3.777, 3.777, 1.78], [3.777, 1.259, 1.78], [1.259, 0.0, 2.67], [1.259, 2.518, 2.67], [3.777, 0.0, 2.67], [3.777, 2.518, 2.67], [2.518, 2.518, 3.561], [2.518, 0.0, 3.561], [5.036, 2.518, 3.561], [5.036, 0.0, 3.561], [5.039, 1.258, 4.441], [0.001, 3.778, 4.442], [2.517, 1.258, 4.453], [2.513, 3.777, 4.455], [3.795, 1.259, 5.334], [1.24, 3.778, 5.343], [1.244, 1.257, 5.339], [3.792, 3.775, 5.334], [1.242, 2.514, 6.224], [3.798, 2.516, 6.221], [1.241, 0.003, 6.234], [3.791, 0.0, 6.223], [2.52, 2.517, 7.055], [2.519, 5.033, 7.069], [5.037, 2.514, 7.18], [5.03, -0.002, 7.185], [2.518, 1.273, 7.905], [2.519, 3.76, 7.907], [5.037, 3.772, 8.114], [5.04, 1.26, 8.114], [1.354, 3.756, 8.924], [1.355, 1.271, 8.926], [3.68, 3.757, 8.925], [3.684, 1.268, 8.922], [1.772, 5.029, 9.642], [3.259, 5.031, 9.641], [1.697, 2.516, 9.747], [3.338, 2.512, 9.741], [5.034, 2.556, 11.424], [2.525, 0.05, 11.703], [0.006, 5.056, 12.862], [5.042, 2.519, 14.256], [2.523, 0.762, 14.294], [0.014, 4.915, 15.839], [2.53, 3.25, 15.696], [5.05, 2.377, 17.231], [2.533, 0.714, 17.206], [2.538, 3.207, 18.68], [0.021, 4.822, 18.781], [2.542, 0.675, 20.163], [5.062, 2.27, 20.263], [0.034, 4.797, 21.731], [2.55, 3.227, 21.571]]}, "structure_relaxed_in_r2scan": {"lattice_angstrom": [[5.035, 0.0, 0.0], [0.0, 5.035, 0.0], [0.047, -0.143, 37.733]], "species": ["Au", "In", "Au", "Au", "Au", "In", "C", "C", "C", "C", "C", "C", "C", "C", "C", "C", "C", "C", "C", "C", "C", "C", "C", "C", "C", "C", "C", "C", "C", "C", "C", "C", "C", "C", "C", "C", "C", "C", "C", "C", "C", "C", "C", "C", "C", "C", "C", "C", "C", "C", "C", "C", "C", "C", "C", "C", "C", "C", "C", "C", "C", "C", "C", "C", "C", "C", "C", "C", "C", "C", "C", "C", "C", "C", "C", "C", "C", "C", "C", "C", "C", "C", "C", "C", "C", "C", "C", "C", "C", "C", "C", "C", "C", "C", "C", "C", "C", "C", "In", "Au", "Au", "Au", "In", "Au", "Au", "In", "Au", "Au", "Au", "In", "Au", "Au", "Au"], "cartesian_positions_angstrom": [[2.511, 0.748, -14.62], [-0.007, 2.374, -14.515], [2.513, 3.241, -13.362], [-0.001, 4.985, -12.936], [0.001, 2.476, -11.71], [2.519, 0.056, -11.357], [2.518, 3.359, -9.757], [2.52, 1.675, -9.763], [5.04, 1.774, -9.641], [0.001, 3.25, -9.63], [1.272, 3.684, -8.925], [1.275, 1.351, -8.922], [3.765, 3.688, -8.928], [3.768, 1.351, -8.926], [1.261, -0.0, -8.118], [3.78, 0.003, -8.119], [1.278, 2.514, -7.907], [3.761, 2.515, -7.911], [2.522, 5.028, -7.182], [0.002, -0.004, -7.186], [0.002, 2.511, -7.068], [2.521, 2.513, -7.055], [2.523, 1.238, -6.226], [2.521, 3.787, -6.226], [0.004, 3.79, -6.234], [5.041, 1.236, -6.229], [1.264, 1.238, -5.339], [3.782, 1.24, -5.339], [1.261, 3.79, -5.341], [3.781, 3.791, -5.343], [1.26, 2.514, -4.457], [3.776, 2.517, -4.457], [3.778, -0.004, -4.444], [1.256, -0.004, -4.443], [2.518, 2.518, -3.561], [2.518, 0.0, -3.561], [0.0, 2.518, -3.561], [0.0, 0.0, -3.561], [2.518, 3.777, -2.67], [2.518, 1.259, -2.67], [0.0, 3.777, -2.67], [0.0, 1.259, -2.67], [3.777, 1.259, -1.78], [3.777, 3.777, -1.78], [1.259, 1.259, -1.78], [1.259, 3.777, -1.78], [3.777, 2.518, -0.89], [3.777, 5.036, -0.89], [1.259, 2.518, -0.89], [1.259, 5.036, -0.89], [0.0, 0.0, 0.0], [0.0, 2.518, 0.0], [2.518, 0.0, 0.0], [2.518, 2.518, 0.0], [0.0, 1.259, 0.89], [0.0, 3.777, 0.89], [2.518, 1.259, 0.89], [2.518, 3.777, 0.89], [1.259, 3.777, 1.78], [1.259, 1.259, 1.78], [3.777, 3.777, 1.78], [3.777, 1.259, 1.78], [1.259, 0.0, 2.67], [1.259, 2.518, 2.67], [3.777, 0.0, 2.67], [3.777, 2.518, 2.67], [2.518, 2.518, 3.561], [2.518, 0.0, 3.561], [5.036, 2.518, 3.561], [5.036, 0.0, 3.561], [5.036, 1.256, 4.443], [0.004, 3.78, 4.444], [2.517, 1.26, 4.457], [2.52, 3.775, 4.456], [3.793, 1.259, 5.338], [1.245, 3.774, 5.34], [1.242, 1.256, 5.341], [3.796, 3.776, 5.338], [1.245, 2.515, 6.227], [3.795, 2.517, 6.226], [1.242, -0.003, 6.234], [3.8, -0.0, 6.231], [2.52, 2.514, 7.054], [2.522, 5.036, 7.066], [5.037, 2.521, 7.179], [5.037, 0.001, 7.191], [2.52, 1.276, 7.909], [2.521, 3.757, 7.907], [5.037, 3.772, 8.116], [5.042, 1.267, 8.116], [1.352, 3.766, 8.924], [1.355, 1.278, 8.927], [3.689, 3.766, 8.927], [3.69, 1.275, 8.923], [1.782, 5.037, 9.624], [3.26, 5.039, 9.625], [1.677, 2.523, 9.772], [3.365, 2.519, 9.771], [5.038, 2.588, 11.383], [2.52, 0.04, 11.671], [0.002, 5.084, 12.856], [5.048, 2.546, 14.26], [2.524, 0.75, 14.256], [0.016, 4.899, 15.877], [2.532, 3.263, 15.632], [5.054, 2.336, 17.271], [2.536, 0.742, 17.142], [2.54, 3.211, 18.636], [0.024, 4.758, 18.805], [2.547, 0.659, 20.121], [5.065, 2.17, 20.275], [0.037, 4.698, 21.747], [2.552, 3.184, 21.52]]}}, {"contact_face": "(011)", "contact_strains_percent": [6.5, -4.8], "area_angstrom2": 38.0, "formula": "C120Au20In8", "electron_barrier_eV": 4.17, "hole_barrier_eV": 1.12, "interface_energy_J_per_m2": 4.57, "k_mesh": [6, 4, 1], "largest_force_eV_per_angstrom": 0.252, "relaxation_settled": true, "thickest_mixed_layer_angstrom": 0.0, "contact_atoms": 28, "contact_atoms_over_3.6_angstrom_from_the_semiconductors": 20, "structure_from_the_learned_potential": {"lattice_angstrom": [[5.035, 0.0, 0.0], [0.0, 7.553, 0.0], [-0.541, 3.598, 32.927]], "species": ["Au", "Au", "Au", "Au", "In", "In", "Au", "Au", "C", "C", "C", "C", "C", "C", "C", "C", "C", "C", "C", "C", "C", "C", "C", "C", "C", "C", "C", "C", "C", "C", "C", "C", "C", "C", "C", "C", "C", "C", "C", "C", "C", "C", "C", "C", "C", "C", "C", "C", "C", "C", "C", "C", "C", "C", "C", "C", "C", "C", "C", "C", "C", "C", "C", "C", "C", "C", "C", "C", "C", "C", "C", "C", "C", "C", "C", "C", "C", "C", "C", "C", "C", "C", "C", "C", "C", "C", "C", "C", "C", "C", "C", "C", "C", "C", "C", "C", "C", "C", "C", "C", "C", "C", "C", "C", "C", "C", "C", "C", "C", "C", "C", "C", "C", "C", "C", "C", "C", "C", "C", "C", "C", "C", "C", "C", "C", "C", "C", "C", "Au", "Au", "In", "In", "Au", "Au", "Au", "Au", "Au", "In", "In", "Au", "Au", "Au", "Au", "Au", "Au", "In", "In", "Au"], "cartesian_positions_angstrom": [[3.576, 6.692, -13.687], [0.685, 1.139, -13.099], [3.714, 3.906, -12.597], [1.174, 5.715, -12.528], [1.348, 3.306, -11.077], [3.858, 6.16, -10.948], [3.906, 1.68, -10.863], [1.201, 0.07, -10.6], [1.766, 3.764, -8.828], [3.315, 6.296, -8.805], [3.313, 1.271, -8.818], [1.741, 6.354, -8.802], [1.747, 1.218, -8.778], [3.264, 3.777, -8.729], [1.33, 5.051, -8.079], [3.685, 5.041, -8.027], [3.712, 0.005, -8.032], [1.336, 2.503, -8.048], [3.686, 2.522, -8.029], [1.384, 0.005, -7.953], [5.036, 5.038, -7.224], [5.03, 2.515, -7.222], [0.021, 7.555, -7.194], [2.501, 5.048, -7.032], [2.508, 2.509, -7.021], [2.544, -0.002, -6.998], [0.001, 3.773, -6.294], [5.043, 6.29, -6.278], [0.0, 1.261, -6.27], [2.507, 3.781, -6.184], [2.523, 6.294, -6.167], [2.529, 1.257, -6.16], [3.787, 3.781, -5.348], [1.243, 3.777, -5.34], [1.247, 6.295, -5.327], [3.797, 6.289, -5.331], [3.794, 1.262, -5.32], [1.249, 1.258, -5.329], [3.794, 2.525, -4.45], [3.792, 5.032, -4.449], [1.243, 2.516, -4.446], [1.244, 5.036, -4.446], [1.243, 7.556, -4.444], [3.791, 7.553, -4.442], [2.518, 0.0, -3.561], [2.518, 2.518, -3.561], [2.518, 5.036, -3.561], [0.0, 0.0, -3.561], [0.0, 2.518, -3.561], [0.0, 5.036, -3.561], [2.518, 1.259, -2.67], [2.518, 3.777, -2.67], [2.518, 6.294, -2.67], [0.0, 1.259, -2.67], [0.0, 3.777, -2.67], [5.036, 6.294, -2.67], [3.777, 6.294, -1.78], [3.777, 1.259, -1.78], [3.777, 3.777, -1.78], [1.259, 6.294, -1.78], [1.259, 1.259, -1.78], [1.259, 3.777, -1.78], [3.777, 7.553, -0.89], [3.777, 2.518, -0.89], [3.777, 5.036, -0.89], [1.259, 7.553, -0.89], [1.259, 2.518, -0.89], [1.259, 5.036, -0.89], [0.0, 5.036, 0.0], [0.0, 0.0, 0.0], [0.0, 2.518, 0.0], [2.518, 5.036, 0.0], [2.518, 0.0, 0.0], [2.518, 2.518, 0.0], [0.0, 6.294, 0.89], [0.0, 1.259, 0.89], [0.0, 3.777, 0.89], [2.518, 6.294, 0.89], [2.518, 1.259, 0.89], [2.518, 3.777, 0.89], [1.259, 3.777, 1.78], [1.259, 6.294, 1.78], [1.259, 1.259, 1.78], [3.777, 3.777, 1.78], [3.777, 6.294, 1.78], [3.777, 1.259, 1.78], [1.259, 5.036, 2.67], [1.259, 7.553, 2.67], [1.259, 2.518, 2.67], [3.777, 5.036, 2.67], [3.777, 7.553, 2.67], [3.777, 2.518, 2.67], [2.518, 2.518, 3.561], [2.518, 5.036, 3.561], [2.518, 0.0, 3.561], [5.036, 2.518, 3.561], [5.036, 5.036, 3.561], [5.036, 0.0, 3.561], [5.023, 6.286, 4.445], [2.526, 6.294, 4.451], [5.031, 1.269, 4.446], [2.524, 1.26, 4.452], [-0.013, 3.774, 4.462], [2.533, 3.774, 4.455], [1.25, 6.285, 5.28], [1.255, 1.264, 5.286], [1.273, 3.776, 5.294], [3.776, 6.291, 5.396], [3.776, 1.263, 5.394], [3.773, 3.777, 5.423], [1.234, 7.55, 6.118], [1.276, 2.517, 6.148], [1.275, 5.042, 6.138], [3.764, 7.551, 6.31], [3.783, 2.514, 6.351], [3.78, 5.042, 6.341], [2.396, 7.555, 7.068], [0.098, 2.515, 7.153], [0.1, 5.029, 7.146], [0.065, -0.002, 7.15], [2.445, 5.053, 7.17], [2.441, 2.499, 7.196], [0.516, 3.776, 7.852], [2.033, 6.34, 7.895], [2.033, 1.202, 7.931], [0.456, 1.249, 7.926], [0.464, 6.291, 7.936], [2.012, 3.787, 7.946], [2.585, 7.492, 9.715], [4.899, 5.871, 9.984], [4.964, 1.398, 10.069], [2.428, 4.249, 10.187], [2.628, 1.845, 11.647], [0.086, 3.64, 11.729], [3.093, 6.412, 12.209], [0.234, 0.839, 12.797], [2.832, 3.922, 13.534], [0.512, 5.698, 13.598], [2.819, 1.202, 14.425], [0.334, 3.005, 14.742], [2.915, 6.065, 15.341], [0.344, 0.207, 15.607], [2.916, 3.393, 16.442], [0.341, 5.084, 16.703], [2.924, 0.576, 17.305], [0.441, 2.394, 17.615], [2.727, 5.446, 18.457], [0.422, 7.23, 18.514]]}, "structure_relaxed_in_r2scan": {"lattice_angstrom": [[5.035, 0.0, 0.0], [0.0, 7.553, 0.0], [-0.586, 3.416, 32.756]], "species": ["Au", "Au", "Au", "Au", "In", "In", "Au", "Au", "C", "C", "C", "C", "C", "C", "C", "C", "C", "C", "C", "C", "C", "C", "C", "C", "C", "C", "C", "C", "C", "C", "C", "C", "C", "C", "C", "C", "C", "C", "C", "C", "C", "C", "C", "C", "C", "C", "C", "C", "C", "C", "C", "C", "C", "C", "C", "C", "C", "C", "C", "C", "C", "C", "C", "C", "C", "C", "C", "C", "C", "C", "C", "C", "C", "C", "C", "C", "C", "C", "C", "C", "C", "C", "C", "C", "C", "C", "C", "C", "C", "C", "C", "C", "C", "C", "C", "C", "C", "C", "C", "C", "C", "C", "C", "C", "C", "C", "C", "C", "C", "C", "C", "C", "C", "C", "C", "C", "C", "C", "C", "C", "C", "C", "C", "C", "C", "C", "C", "C", "Au", "Au", "In", "In", "Au", "Au", "Au", "Au", "Au", "In", "In", "Au", "Au", "Au", "Au", "Au", "Au", "In", "In", "Au"], "cartesian_positions_angstrom": [[3.638, 6.783, -13.638], [0.743, 1.153, -13.131], [3.714, 3.998, -12.454], [1.251, 5.74, -12.492], [1.267, 3.292, -11.071], [3.932, 6.282, -10.925], [3.899, 1.654, -10.886], [1.272, 0.136, -10.602], [1.732, 3.761, -8.855], [3.326, 6.299, -8.82], [3.309, 1.263, -8.813], [1.726, 6.353, -8.828], [1.744, 1.218, -8.776], [3.259, 3.777, -8.737], [1.322, 5.046, -8.097], [3.683, 5.037, -8.043], [3.705, -0.002, -8.026], [1.334, 2.505, -8.052], [3.686, 2.52, -8.037], [1.378, 0.002, -7.947], [5.027, 5.033, -7.246], [5.027, 2.516, -7.233], [0.016, 7.56, -7.202], [2.491, 5.04, -7.04], [2.505, 2.507, -7.019], [2.542, 0.002, -6.988], [-0.006, 3.776, -6.304], [5.038, 6.291, -6.297], [0.002, 1.266, -6.284], [2.504, 3.776, -6.184], [2.524, 6.291, -6.169], [2.526, 1.259, -6.157], [3.787, 3.779, -5.349], [1.234, 3.781, -5.345], [1.243, 6.291, -5.343], [3.798, 6.286, -5.342], [3.798, 1.262, -5.333], [1.244, 1.263, -5.333], [3.792, 2.518, -4.452], [3.791, 5.034, -4.452], [1.243, 2.521, -4.45], [1.244, 5.038, -4.45], [1.245, 7.552, -4.451], [3.792, 7.55, -4.449], [2.518, 0.0, -3.561], [2.518, 2.518, -3.561], [2.518, 5.036, -3.561], [0.0, 0.0, -3.561], [0.0, 2.518, -3.561], [0.0, 5.036, -3.561], [2.518, 1.259, -2.67], [2.518, 3.777, -2.67], [2.518, 6.294, -2.67], [0.0, 1.259, -2.67], [0.0, 3.777, -2.67], [5.036, 6.294, -2.67], [3.777, 6.294, -1.78], [3.777, 1.259, -1.78], [3.777, 3.777, -1.78], [1.259, 6.294, -1.78], [1.259, 1.259, -1.78], [1.259, 3.777, -1.78], [3.777, 7.553, -0.89], [3.777, 2.518, -0.89], [3.777, 5.036, -0.89], [1.259, 7.553, -0.89], [1.259, 2.518, -0.89], [1.259, 5.036, -0.89], [0.0, 5.036, 0.0], [0.0, 0.0, 0.0], [0.0, 2.518, 0.0], [2.518, 5.036, 0.0], [2.518, 0.0, 0.0], [2.518, 2.518, 0.0], [0.0, 6.294, 0.89], [0.0, 1.259, 0.89], [0.0, 3.777, 0.89], [2.518, 6.294, 0.89], [2.518, 1.259, 0.89], [2.518, 3.777, 0.89], [1.259, 3.777, 1.78], [1.259, 6.294, 1.78], [1.259, 1.259, 1.78], [3.777, 3.777, 1.78], [3.777, 6.294, 1.78], [3.777, 1.259, 1.78], [1.259, 5.036, 2.67], [1.259, 7.553, 2.67], [1.259, 2.518, 2.67], [3.777, 5.036, 2.67], [3.777, 7.553, 2.67], [3.777, 2.518, 2.67], [2.518, 2.518, 3.561], [2.518, 5.036, 3.561], [2.518, 0.0, 3.561], [5.036, 2.518, 3.561], [5.036, 5.036, 3.561], [5.036, 0.0, 3.561], [5.019, 6.289, 4.444], [2.524, 6.294, 4.448], [5.022, 1.268, 4.448], [2.524, 1.262, 4.45], [-0.004, 3.774, 4.463], [2.535, 3.775, 4.457], [1.247, 6.294, 5.278], [1.251, 1.265, 5.286], [1.274, 3.777, 5.305], [3.774, 6.293, 5.389], [3.776, 1.261, 5.396], [3.781, 3.775, 5.41], [1.234, 7.555, 6.106], [1.283, 2.511, 6.158], [1.276, 5.046, 6.136], [3.761, 7.551, 6.31], [3.789, 2.517, 6.352], [3.782, 5.038, 6.339], [2.4, 7.554, 7.062], [0.092, 2.519, 7.16], [0.089, 5.036, 7.144], [0.066, 0.0, 7.138], [2.445, 5.048, 7.166], [2.459, 2.506, 7.205], [0.52, 3.782, 7.848], [2.032, 6.332, 7.89], [2.047, 1.205, 7.938], [0.446, 1.252, 7.929], [0.464, 6.291, 7.924], [2.046, 3.791, 7.964], [2.51, 7.428, 9.71], [4.912, 5.894, 9.99], [4.888, 1.275, 10.037], [2.503, 4.27, 10.183], [2.537, 1.825, 11.605], [0.068, 3.564, 11.572], [3.041, 6.416, 12.238], [0.148, 0.787, 12.75], [2.875, 3.868, 13.506], [0.504, 5.566, 13.515], [2.764, 1.173, 14.401], [0.33, 2.909, 14.644], [2.906, 6.045, 15.245], [0.302, 0.084, 15.502], [2.899, 3.369, 16.37], [0.292, 4.959, 16.622], [2.868, 0.533, 17.228], [0.44, 2.278, 17.474], [2.69, 5.425, 18.362], [0.322, 7.127, 18.366]]}}, {"contact_face": "(111)", "contact_strains_percent": [4.2, -0.2], "area_angstrom2": 50.7, "formula": "C182Au23In8", "electron_barrier_eV": 4.21, "hole_barrier_eV": 1.09, "interface_energy_J_per_m2": 4.49, "k_mesh": [4, 4, 1], "largest_force_eV_per_angstrom": 0.274, "relaxation_settled": true, "thickest_mixed_layer_angstrom": 0.0, "contact_atoms": 31, "contact_atoms_over_3.6_angstrom_from_the_semiconductors": 18, "structure_from_the_learned_potential": {"lattice_angstrom": [[-5.035, 5.035, 0.0], [-2.518, -7.553, 0.0], [-0.183, -1.081, 32.573]], "species": ["Au", "Au", "Au", "Au", "Au", "In", "In", "Au", "Au", "Au", "C", "C", "C", "C", "C", "C", "C", "C", "C", "C", "C", "C", "C", "C", "C", "C", "C", "C", "C", "C", "C", "C", "C", "C", "C", "C", "C", "C", "C", "C", "C", "C", "C", "C", "C", "C", "C", "C", "C", "C", "C", "C", "C", "C", "C", "C", "C", "C", "C", "C", "C", "C", "C", "C", "C", "C", "C", "C", "C", "C", "C", "C", "C", "C", "C", "C", "C", "C", "C", "C", "C", "C", "C", "C", "C", "C", "C", "C", "C", "C", "C", "C", "C", "C", "C", "C", "C", "C", "C", "C", "C", "C", "C", "C", "C", "C", "C", "C", "C", "C", "C", "C", "C", "C", "C", "C", "C", "C", "C", "C", "C", "C", "C", "C", "C", "C", "C", "C", "C", "C", "C", "C", "C", "C", "C", "C", "C", "C", "C", "C", "C", "C", "C", "C", "C", "C", "C", "C", "C", "C", "C", "C", "C", "C", "C", "C", "C", "C", "C", "C", "C", "C", "C", "C", "C", "C", "C", "C", "C", "C", "C", "C", "C", "C", "C", "C", "C", "C", "C", "C", "C", "C", "C", "C", "C", "C", "C", "C", "C", "C", "C", "C", "Au", "In", "Au", "Au", "In", "Au", "Au", "Au", "Au", "In", "Au", "Au", "In", "Au", "Au", "Au", "Au", "In", "Au", "Au", "In"], "cartesian_positions_angstrom": [[-5.377, -0.784, -13.864], [-5.275, -3.947, -13.689], [-2.411, -3.63, -13.581], [-2.717, -0.143, -13.05], [-5.06, 4.054, -11.92], [-5.08, 1.208, -11.94], [-5.115, -2.206, -11.492], [-2.436, -5.441, -11.405], [-2.61, 2.124, -11.352], [-2.421, -2.179, -11.279], [-5.042, -3.779, -9.845], [-2.51, -3.819, -9.848], [-5.022, 4.31, -9.75], [-5.042, 0.755, -9.71], [-2.517, 0.816, -9.68], [-2.514, -0.808, -9.667], [-5.042, -0.827, -9.651], [-2.504, -6.681, -9.645], [-3.785, -3.801, -9.02], [-6.273, -3.718, -8.982], [-6.31, 1.185, -8.964], [-1.234, -1.144, -8.91], [-3.792, 1.149, -8.899], [-3.775, -1.162, -8.867], [-1.262, 1.171, -8.862], [-6.286, -1.253, -8.848], [-3.8, 2.5, -8.088], [-1.24, -2.506, -8.096], [-3.761, -2.5, -8.066], [-3.791, -5.06, -8.052], [-6.218, -2.506, -7.976], [-6.359, -0.013, -7.958], [-1.245, -0.003, -7.892], [-3.78, 0.004, -7.884], [-5.038, 2.515, -7.166], [-2.506, -2.511, -7.168], [-2.528, 2.514, -7.163], [-2.55, -5.039, -7.109], [-5.0, -2.524, -7.117], [-7.519, -2.521, -7.078], [-5.058, 0.004, -7.069], [-2.513, 0.004, -7.041], [-2.53, -3.77, -6.245], [-5.049, 1.269, -6.232], [-5.026, -3.786, -6.245], [-5.024, 3.767, -6.231], [-2.516, -1.266, -6.216], [-2.522, 1.271, -6.214], [-2.519, -6.295, -6.208], [-5.032, -1.263, -6.214], [-3.777, -3.778, -5.346], [-1.263, -3.769, -5.342], [-3.77, 3.765, -5.347], [-1.257, -1.268, -5.336], [-3.784, 1.262, -5.337], [-6.293, -1.266, -5.332], [-3.778, -6.29, -5.329], [-3.777, -1.271, -5.326], [-6.296, -2.525, -4.453], [-1.262, -2.518, -4.445], [-1.26, 0.001, -4.448], [-6.292, -0.006, -4.451], [-3.782, -2.526, -4.447], [-3.776, 2.514, -4.451], [-3.773, -0.005, -4.446], [-3.77, -5.035, -4.45], [-2.518, -5.036, -3.561], [-2.518, -2.518, -3.561], [-2.518, -0.0, -3.561], [-5.036, -2.518, -3.561], [-5.036, -0.0, -3.561], [-5.036, 2.518, -3.561], [-2.518, -7.553, -3.561], [-5.036, -5.036, -3.561], [-2.518, -3.777, -2.67], [-2.518, -1.259, -2.67], [-2.518, 1.259, -2.67], [-5.036, -1.259, -2.67], [-5.036, 1.259, -2.67], [-5.036, 3.777, -2.67], [-2.518, -6.294, -2.67], [-5.036, -3.777, -2.67], [-6.294, -1.259, -1.78], [-6.294, 1.259, -1.78], [-1.259, -1.259, -1.78], [-3.777, -3.777, -1.78], [-3.777, -1.259, -1.78], [-3.777, 1.259, -1.78], [-6.294, -3.777, -1.78], [-1.259, 1.259, -1.78], [-6.294, -0.0, -0.89], [-1.259, -2.518, -0.89], [-1.259, -0.0, -0.89], [-3.777, -2.518, -0.89], [-3.777, -0.0, -0.89], [-3.777, 2.518, -0.89], [-6.294, -2.518, -0.89], [-3.777, -5.036, -0.89], [-5.036, -2.518, 0.0], [-5.036, -0.0, 0.0], [-5.036, 2.518, 0.0], [-2.518, -5.036, 0.0], [-2.518, -2.518, 0.0], [-2.518, -0.0, 0.0], [-5.036, -5.036, 0.0], [-2.518, -7.553, 0.0], [-5.036, -1.259, 0.89], [-5.036, 1.259, 0.89], [-5.036, 3.777, 0.89], [-2.518, -3.777, 0.89], [-2.518, -1.259, 0.89], [-2.518, 1.259, 0.89], [-5.036, -3.777, 0.89], [-2.518, -6.294, 0.89], [-3.777, -3.777, 1.78], [-3.777, -1.259, 1.78], [-3.777, 1.259, 1.78], [-6.294, -1.259, 1.78], [-6.294, 1.259, 1.78], [-1.259, -1.259, 1.78], [-1.259, 1.259, 1.78], [-6.294, -3.777, 1.78], [-3.777, -2.518, 2.67], [-3.777, -0.0, 2.67], [-3.777, 2.518, 2.67], [-6.294, -0.0, 2.67], [-1.259, -2.518, 2.67], [-1.259, -0.0, 2.67], [-3.777, -5.036, 2.67], [-6.294, -2.518, 2.67], [-2.518, -5.036, 3.561], [-2.518, -2.518, 3.561], [-2.518, -0.0, 3.561], [-5.036, -2.518, 3.561], [-5.036, -0.0, 3.561], [-5.036, 2.518, 3.561], [-2.518, -7.553, 3.561], [-5.036, -5.036, 3.561], [-5.034, -3.775, 4.445], [-2.519, -1.253, 4.447], [-5.038, 3.774, 4.446], [-2.521, -3.775, 4.45], [-5.036, 1.256, 4.45], [-5.045, -1.257, 4.451], [-2.514, 1.254, 4.451], [-2.522, -6.296, 4.453], [-3.769, 1.257, 5.328], [-6.296, -3.772, 5.328], [-3.778, -1.26, 5.328], [-3.775, -3.784, 5.338], [-1.267, -3.772, 5.342], [-1.262, -1.26, 5.343], [-6.312, -1.254, 5.348], [-3.771, -6.303, 5.357], [-3.765, 2.523, 6.197], [-3.765, -0.009, 6.216], [-3.784, -2.52, 6.21], [-1.262, -2.506, 6.233], [-6.308, 0.014, 6.239], [-3.766, -5.046, 6.243], [-6.324, -2.518, 6.235], [-1.25, -0.02, 6.259], [-4.998, 2.556, 7.071], [-5.053, -2.508, 7.064], [-5.033, 0.028, 7.072], [-2.514, 2.5, 7.086], [-2.502, -0.055, 7.125], [-2.557, -2.534, 7.127], [-2.521, -5.033, 7.18], [-0.016, 0.001, 7.202], [-5.054, -1.23, 7.916], [-5.01, 1.357, 7.924], [-5.036, -3.771, 7.921], [-2.515, 1.169, 7.983], [-2.535, -1.33, 8.07], [-5.024, 3.744, 8.079], [-2.522, -3.764, 8.078], [-2.522, -6.273, 8.142], [-3.759, 1.28, 8.846], [-6.214, 1.442, 8.829], [-3.877, -1.244, 8.898], [-6.204, -3.764, 8.908], [-1.253, -1.622, 8.917], [-3.869, -3.763, 8.941], [-1.339, 1.288, 8.94], [-6.203, -1.196, 8.949], [-4.238, 0.062, 9.581], [-3.355, 2.514, 9.664], [-4.241, -2.485, 9.701], [-5.744, 0.17, 9.703], [-4.282, -5.057, 9.715], [-5.828, -2.481, 9.738], [-1.372, -0.246, 10.522], [-4.147, 2.268, 11.685], [-6.42, -2.38, 11.827], [-6.243, 0.499, 11.77], [-3.522, -2.28, 11.809], [-3.781, -5.403, 11.844], [-1.18, -1.574, 12.998], [-2.935, 0.562, 13.573], [-5.514, -4.109, 14.022], [-2.504, -6.777, 14.249], [-2.594, -3.904, 14.128], [-4.504, -1.544, 14.478], [-5.002, 1.695, 15.138], [-1.798, -1.027, 15.784], [-1.827, 1.968, 16.227], [-6.469, -3.469, 16.588], [-6.47, -0.368, 16.409], [-3.592, -2.925, 16.935], [-3.876, 0.254, 17.337], [-5.831, 2.303, 18.028], [-0.861, 0.201, 18.365]]}, "structure_relaxed_in_r2scan": {"lattice_angstrom": [[-5.035, 5.035, 0.0], [-2.518, -7.553, 0.0], [-0.314, -1.003, 32.518]], "species": ["Au", "Au", "Au", "Au", "Au", "In", "In", "Au", "Au", "Au", "C", "C", "C", "C", "C", "C", "C", "C", "C", "C", "C", "C", "C", "C", "C", "C", "C", "C", "C", "C", "C", "C", "C", "C", "C", "C", "C", "C", "C", "C", "C", "C", "C", "C", "C", "C", "C", "C", "C", "C", "C", "C", "C", "C", "C", "C", "C", "C", "C", "C", "C", "C", "C", "C", "C", "C", "C", "C", "C", "C", "C", "C", "C", "C", "C", "C", "C", "C", "C", "C", "C", "C", "C", "C", "C", "C", "C", "C", "C", "C", "C", "C", "C", "C", "C", "C", "C", "C", "C", "C", "C", "C", "C", "C", "C", "C", "C", "C", "C", "C", "C", "C", "C", "C", "C", "C", "C", "C", "C", "C", "C", "C", "C", "C", "C", "C", "C", "C", "C", "C", "C", "C", "C", "C", "C", "C", "C", "C", "C", "C", "C", "C", "C", "C", "C", "C", "C", "C", "C", "C", "C", "C", "C", "C", "C", "C", "C", "C", "C", "C", "C", "C", "C", "C", "C", "C", "C", "C", "C", "C", "C", "C", "C", "C", "C", "C", "C", "C", "C", "C", "C", "C", "C", "C", "C", "C", "C", "C", "C", "C", "C", "C", "Au", "In", "Au", "Au", "In", "Au", "Au", "Au", "Au", "In", "Au", "Au", "In", "Au", "Au", "Au", "Au", "In", "Au", "Au", "In"], "cartesian_positions_angstrom": [[-5.413, -0.825, -13.788], [-5.222, -3.75, -13.704], [-2.31, -3.587, -13.712], [-2.769, -0.16, -13.037], [-5.071, 4.105, -11.953], [-5.058, 1.275, -11.95], [-5.099, -2.208, -11.448], [-2.425, -5.364, -11.418], [-2.614, 2.199, -11.342], [-2.396, -2.222, -11.299], [-5.036, -3.777, -9.825], [-2.511, -3.807, -9.839], [-5.029, 4.305, -9.761], [-5.044, 0.763, -9.728], [-2.52, 0.832, -9.68], [-2.522, -0.82, -9.682], [-5.04, -0.844, -9.654], [-2.509, -6.673, -9.655], [-3.778, -3.793, -9.003], [-6.278, -3.716, -8.984], [-6.312, 1.196, -8.966], [-1.247, -1.146, -8.918], [-3.792, 1.155, -8.905], [-3.774, -1.168, -8.869], [-1.262, 1.178, -8.868], [-6.292, -1.25, -8.851], [-3.797, 2.501, -8.1], [-1.233, -2.5, -8.101], [-3.764, -2.494, -8.06], [-3.793, -5.061, -8.051], [-6.231, -2.505, -7.982], [-6.361, -0.006, -7.968], [-1.249, -0.0, -7.904], [-3.78, 0.002, -7.898], [-5.031, 2.517, -7.174], [-2.503, -2.513, -7.176], [-2.532, 2.519, -7.163], [-2.55, -5.036, -7.114], [-5.008, -2.516, -7.122], [-7.527, -2.518, -7.084], [-5.06, 0.0, -7.08], [-2.515, -0.001, -7.05], [-2.527, -3.768, -6.248], [-5.05, 1.268, -6.235], [-5.025, -3.779, -6.246], [-5.025, 3.767, -6.236], [-2.513, -1.272, -6.22], [-2.523, 1.27, -6.22], [-2.518, -6.29, -6.211], [-5.033, -1.262, -6.211], [-3.775, -3.776, -5.347], [-1.266, -3.768, -5.346], [-3.771, 3.768, -5.35], [-1.255, -1.268, -5.339], [-3.782, 1.27, -5.341], [-6.294, -1.26, -5.329], [-3.778, -6.289, -5.332], [-3.774, -1.263, -5.33], [-6.295, -2.522, -4.451], [-1.26, -2.518, -4.449], [-1.26, -0.001, -4.449], [-6.293, 0.002, -4.45], [-3.78, -2.52, -4.449], [-3.776, 2.519, -4.45], [-3.776, 0.004, -4.449], [-3.773, -5.034, -4.449], [-2.518, -5.036, -3.561], [-2.518, -2.518, -3.561], [-2.518, 0.0, -3.561], [-5.036, -2.518, -3.561], [-5.036, 0.0, -3.561], [-5.036, 2.518, -3.561], [-2.518, -7.553, -3.561], [-5.036, -5.036, -3.561], [-2.518, -3.777, -2.67], [-2.518, -1.259, -2.67], [-2.518, 1.259, -2.67], [-5.036, -1.259, -2.67], [-5.036, 1.259, -2.67], [-5.036, 3.777, -2.67], [-2.518, -6.294, -2.67], [-5.036, -3.777, -2.67], [-6.294, -1.259, -1.78], [-6.294, 1.259, -1.78], [-1.259, -1.259, -1.78], [-3.777, -3.777, -1.78], [-3.777, -1.259, -1.78], [-3.777, 1.259, -1.78], [-6.294, -3.777, -1.78], [-1.259, 1.259, -1.78], [-6.294, 0.0, -0.89], [-1.259, -2.518, -0.89], [-1.259, 0.0, -0.89], [-3.777, -2.518, -0.89], [-3.777, 0.0, -0.89], [-3.777, 2.518, -0.89], [-6.294, -2.518, -0.89], [-3.777, -5.036, -0.89], [-5.036, -2.518, 0.0], [-5.036, 0.0, 0.0], [-5.036, 2.518, 0.0], [-2.518, -5.036, 0.0], [-2.518, -2.518, 0.0], [-2.518, 0.0, 0.0], [-5.036, -5.036, 0.0], [-2.518, -7.553, 0.0], [-5.036, -1.259, 0.89], [-5.036, 1.259, 0.89], [-5.036, 3.777, 0.89], [-2.518, -3.777, 0.89], [-2.518, -1.259, 0.89], [-2.518, 1.259, 0.89], [-5.036, -3.777, 0.89], [-2.518, -6.294, 0.89], [-3.777, -3.777, 1.78], [-3.777, -1.259, 1.78], [-3.777, 1.259, 1.78], [-6.294, -1.259, 1.78], [-6.294, 1.259, 1.78], [-1.259, -1.259, 1.78], [-1.259, 1.259, 1.78], [-6.294, -3.777, 1.78], [-3.777, -2.518, 2.67], [-3.777, 0.0, 2.67], [-3.777, 2.518, 2.67], [-6.294, 0.0, 2.67], [-1.259, -2.518, 2.67], [-1.259, 0.0, 2.67], [-3.777, -5.036, 2.67], [-6.294, -2.518, 2.67], [-2.518, -5.036, 3.561], [-2.518, -2.518, 3.561], [-2.518, 0.0, 3.561], [-5.036, -2.518, 3.561], [-5.036, 0.0, 3.561], [-5.036, 2.518, 3.561], [-2.518, -7.553, 3.561], [-5.036, -5.036, 3.561], [-5.035, -3.774, 4.446], [-2.517, -1.255, 4.448], [-5.036, 3.775, 4.449], [-2.52, -3.776, 4.449], [-5.035, 1.256, 4.45], [-5.041, -1.26, 4.451], [-2.513, 1.257, 4.452], [-2.521, -6.297, 4.454], [-3.768, 1.254, 5.33], [-6.295, -3.769, 5.331], [-3.775, -1.262, 5.329], [-3.774, -3.78, 5.338], [-1.268, -3.772, 5.341], [-1.26, -1.258, 5.344], [-6.309, -1.255, 5.347], [-3.77, -6.3, 5.356], [-3.768, 2.523, 6.197], [-3.766, -0.012, 6.219], [-3.779, -2.521, 6.215], [-1.265, -2.507, 6.231], [-6.306, 0.012, 6.238], [-3.769, -5.043, 6.243], [-6.316, -2.515, 6.239], [-1.252, -0.014, 6.259], [-5.004, 2.553, 7.073], [-5.044, -2.513, 7.07], [-5.033, 0.027, 7.076], [-2.518, 2.503, 7.09], [-2.506, -0.046, 7.135], [-2.55, -2.534, 7.135], [-2.521, -5.03, 7.178], [-0.012, 0.0, 7.2], [-5.055, -1.236, 7.921], [-5.02, 1.353, 7.927], [-5.032, -3.776, 7.934], [-2.523, 1.179, 7.994], [-2.533, -1.321, 8.074], [-5.02, 3.745, 8.079], [-2.523, -3.768, 8.084], [-2.518, -6.274, 8.137], [-3.769, 1.288, 8.86], [-6.219, 1.417, 8.838], [-3.868, -1.251, 8.905], [-6.206, -3.763, 8.914], [-1.254, -1.585, 8.907], [-3.858, -3.76, 8.94], [-1.338, 1.311, 8.925], [-6.208, -1.206, 8.953], [-4.258, 0.06, 9.564], [-3.368, 2.522, 9.686], [-4.221, -2.494, 9.718], [-5.75, 0.16, 9.698], [-4.277, -5.057, 9.721], [-5.836, -2.483, 9.75], [-1.35, -0.246, 10.523], [-4.176, 2.446, 11.717], [-6.407, -2.31, 11.859], [-6.137, 0.522, 11.769], [-3.5, -2.474, 11.803], [-3.747, -5.391, 11.854], [-1.283, -1.538, 13.036], [-3.011, 0.663, 13.498], [-5.402, -4.12, 14.08], [-2.552, -6.78, 14.297], [-2.501, -3.955, 14.148], [-4.617, -1.468, 14.13], [-4.998, 1.838, 15.136], [-2.035, -0.816, 15.693], [-1.58, 2.211, 16.33], [-6.681, -3.329, 16.508], [-6.179, -0.392, 16.341], [-3.76, -2.623, 16.836], [-3.81, 0.568, 17.426], [-5.975, 2.476, 17.89], [-0.999, 0.297, 18.409]]}}], "notes_on_the_results": {"notes": ["in cell 4 part of the thin contact has sheared or left its crystal's sites, and the interface energy includes what that gained", "the search could add or remove atoms at the chemical potentials given, as if from a reservoir, and the interface energy includes what that gained; had the two crystals been their only source, with pure elements left over, the same cells would give 4.48 J/m², or less if those elements reacted in turn"]}, "run_times": ["structure search with the learned potential PET-MAD, 4 runs (113 to 213 atoms): 580 to 872 s each on 16 vCPUs (AMD EPYC, Intel Xeon).", "r²SCAN relaxation in our DFT code, 3 runs (113 to 148 atoms): 167 to 254 s each on 16 vCPUs (AMD EPYC).", "r²SCAN single point in our DFT code (145 atoms): 151 s on 16 vCPUs (AMD EPYC).", "r²SCAN single point in our DFT code, 2 runs (113 to 148 atoms): 90 to 126 s each on 16 vCPUs (AMD EPYC, Intel Xeon).", "structure search with the learned potential PET-MAD (213 atoms): 1,701 s on 16 vCPUs (AMD EPYC).", "r²SCAN relaxation of a contact's cell in our DFT code (213 atoms): 395 s on 16 vCPUs (Intel Xeon).", "r²SCAN single point of a contact's cell in our DFT code (213 atoms): 141 s on 16 vCPUs (Intel Xeon).", "r²SCAN single point of the bulk semiconductor in our DFT code (2 atoms): 4 s on 16 vCPUs (AMD EPYC).", "r²SCAN single points of the bulk references in our DFT code, 4 runs (1 to 8 atoms): 4 to 8 s each on 8 vCPUs (AMD EPYC, Intel Xeon)."]}